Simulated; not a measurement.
{"formula": "C12H12N2O6", "space_group": "P-1", "property": "Bader charges", "method": {"name": "r²SCAN+rVV10, with Bader's analysis of the density", "program": "our DFT code", "known_error": "In our tests on over 100 crystals, our DFT code's and VASP's mean charges of an element differed by 0.01 e in the median, and by about 0.3 e at most, in perchlorates, where our DFT code's match a calculation with all the electrons."}, "notes": ["Sites are numbered by element in the order of the structure's list, and are given only where an element's atoms differ by 0.05 e or more.", "A Bader charge is not an oxidation state: in a salt it's usually smaller, and in an alloy it also counts how the atoms share the space.", "Our own script averages the atoms' charges, and gives any maximum of the density on a bond between two like atoms of a non-metal or metalloid to those atoms.", "The remaining notes are on the crystal's structure and ground state.", "In a crystal of molecules, the gap in r²SCAN+rVV10 was typically 35 to 45% narrower than by G₀W₀ in our tests."], "values": {"mean_charges_e": {"C": 0.58, "H": 0.27, "O": -1.24, "N": -1.37}, "charges_of_unlike_sites_e": {"C1": -0.03, "C2": 0.44, "C3": 0.03, "C4": -0.03, "C5": 1.32, "C6": 1.74, "H1": 0.14, "H2": 0.13, "H3": 0.09, "H4": 0.07, "H5": 0.53, "H6": 0.66}, "mean_basin_volumes_Å3": {"C": 8.9, "H": 4.4, "O": 17.0, "N": 12.9}}, "structure": {"cell": {"a": 3.586, "b": 9.036, "c": 9.81, "alpha": 109.11, "beta": 98.96, "gamma": 100.36}, "sites": [["C", "2i", 0.0176, 0.2161, 0.2135], ["C", "2i", 0.0303, 0.5106, 0.7101], ["C", "2i", 0.0879, 0.3687, 0.3259], ["C", "2i", 0.1637, 0.81, 0.9294], ["C", "2i", 0.2909, 0.6848, 0.9647], ["C", "2i", 0.4686, 0.071, 0.5633], ["H", "2i", 0.0104, 0.6113, 0.3674], ["H", "2i", 0.1088, 0.1197, 0.2421], ["H", "2i", 0.2335, 0.3896, 0.4378], ["H", "2i", 0.2199, 0.9258, 0.0185], ["H", "2i", 0.315, 0.4475, 0.8741], ["H", "2i", 0.4437, 0.8386, 0.2236], ["O", "2i", 0.3147, 0.1726, 0.5401], ["O", "2i", 0.4, 0.9339, 0.3066], ["O", "2i", 0.4726, 0.6986, 0.0922], ["N", "2i", 0.2133, 0.539, 0.8508]], "relaxed_in": "r²SCAN+rVV10", "starting_structure": "a measured one from the Crystallography Open Database"}, "ground_state": {"method": "r²SCAN+rVV10", "program": "our DFT code", "energy_above_hull_meV_per_atom": 186, "magnetic_order": "none"}, "notes_on_the_results": {"notes": ["The remaining notes are on the crystal's structure and ground state.", "Its volume ends 8% smaller than in the measured structure from which it began. The calculation leaves out thermal and zero-point expansion."]}, "run_times": {"this_property": ["Our DFT code, r²SCAN+rVV10 single point with Bader charges (32 atoms, 144 k-points): 21 s on 16 vCPUs (AMD EPYC)."]}}